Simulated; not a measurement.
{"formula": "TlMn3Br8", "space_group": "R-3m", "property": "plasma frequency and Fermi velocity", "method": {"name": "r²SCAN+U+rVV10 (U = 1.7 eV on Mn)", "program": "The DFT code and BoltzTraP2 26.3.1", "known_error": "In our tests on 28 metals, its plasma frequencies missed the measured ones by 13% in the median and were mostly too high, most of all in the magnets Fe and FeSn, at 1.7 and 2.6 times the measured."}, "notes": ["BoltzTraP2 interpolated the bands from 476 irreducible k-points. The sums over the Fermi surface are at 300 K, without spin–orbit coupling. The plasma frequency is Drude's, unscreened. All electrons are taken to have one mean free path λ, which isn't calculated. Correlations that make electrons heavier are left out.", "These figures depend on the U, and this method can leave a real Mott insulator metallic.", "These are the figures of the magnetic order that is given, and can change much with that order.", "The remaining notes are on the crystal's structure and ground state.", "r²SCAN+U+rVV10 can choose the wrong magnetic order, or give one to a crystal that really has none."], "caution": "The crystal's structure or ground state is in some doubt; see the notes after the results.", "structure": {"cell": {"a": 7.952, "c": 18.76}, "sites": [["Tl", "3a", 0, 0, 0], ["Mn", "9e", 0.5, 0, 0], ["Br", "6c", 0, 0, 0.2529], ["Br", "18h", 0.1538, 0.8462, 0.584]], "relaxed_in": "r²SCAN+U+rVV10 (U = 1.7 eV on Mn)", "starting_structure": "a calculated one from the Alexandria database"}, "values": {"plasma_frequency_eV": 1.32, "rms_fermi_velocity_1e5_m_per_s": 2.71, "resistivity_times_mean_free_path_1e-16_ohm_m2": 80.1, "lowest_plasma_frequency_eV": 0.83, "highest_plasma_frequency_eV": 1.51, "resistivity_times_mean_free_path_along_best_axis_1e-16_ohm_m2": 62.1, "resistivity_times_mean_free_path_along_worst_axis_1e-16_ohm_m2": 192, "spin_polarisation_of_current_percent": 11}, "ground_state": {"method": "r²SCAN+U+rVV10", "program": "dft", "energy_above_hull_meV_per_atom": 52, "magnetic_order": "ferromagnetic", "kind_of_order_is_decided_in_this_method": false}, "notes_on_the_results": {"notes": ["The plasma frequency is 1.51 eV in the ab plane and 0.83 along c, with a root mean square of 1.32.", "The resistivity times λ is 62.1 × 10⁻¹⁶ Ω m² in the ab plane and 192 along c, with a harmonic mean of 80.1.", "The mean plasma frequency is 0.99 eV for the majority spin and 0.88 eV for the minority spin, which add in squares. In these sums the two spins have 0.09 and 0.17 states per eV and atom, with root-mean-square velocities of 3.49 and 2.22 × 10⁵ m/s. With one relaxation time, the current's spin polarisation is 11%, in favour of the majority spin.", "The remaining notes are on the crystal's structure and ground state.", "The crystal's relaxation began in space group C2/m with 12 atoms in the primitive cell, and ended within 0.03 Å of the higher symmetry of space group R-3m.", "The magnetic order is undecided, since the lowest states are too close to rank with confidence.", "The ground state's Fermi level lies about 0.4 eV below a gap of about 2.3 eV, with 1 hole between them for every 12 atoms.", "The crystal comes out as a metal with its U, which suits insulators: a U favours moments, and an order of charges or orbitals that would open a gap can be missed."]}, "run_times": {"this_property": ["r²SCAN+U+rVV10 single point with band energies, 5 runs (12 atoms, 320 k-points, spin-polarised): from 42 s (bands at 68 k-points) to 2.2 min (bands at 320 k-points) on 16 vCPUs (Intel Xeon), summing to 6.2 min.", "BoltzTraP2, band interpolation and Boltzmann transport, 3 runs (12 atoms, 2 bands): from 2 s (68 irreducible k-points) to 3 s (476 irreducible k-points) on 4 vCPUs (Intel Xeon), summing to 7 s.", "Together these used 1.7 vCPU-hours."]}}